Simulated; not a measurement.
{"formula": "HgCdTe2", "space_group": "Pnma", "property": "dielectric response", "method": {"name": "r²SCAN perturbation theory for the field, and r²SCAN+rVV10 finite displacements for the vibrations, at 0 K", "program": "dft", "known_error": "In our tests against measurements, in r²SCAN, electronic permittivities of main-group and closed-shell compounds were typically 4% too high (65 crystals), and static ones under 20 were 4% off (85, mostly measured at room temperature)."}, "notes": ["In our tests on crystals that have gaps under 1.5 eV and no Pb or Bi, the electronic permittivity was up to 40% off.", "The indices and the reflectance, at normal incidence, hold well below the gap and above the vibrations, and the polarisability is by Clausius and Mossotti's relation. A single permittivity is a mean over directions, and the single index and the reflectance follow from the mean electronic permittivity. The principal indices are listed lowest first, and the birefringence is their spread.", "Tensors have x along a and y in the plane of a and b, and a Born tensor is that of the atom at its site's listed position, with a row for each direction of the field. An element's sites are numbered in the structure's order.", "The listed frequencies are harmonic, at Γ and transverse, with each degenerate set given once. Stability away from Γ wasn't calculated.", "The values leave out spin–orbit coupling.", "The remaining notes are on the crystal's structure and ground state.", "Without spin–orbit coupling, a narrow gap in r²SCAN+rVV10 of a compound of Sb, Te, Hg or Tl can be too wide as well as too narrow.", "With spin–orbit coupling a gap in r²SCAN+rVV10 is usually too narrow, so it needn't be nearer the real one than the gap without."], "caution": "Some of these results are doubtful; see the notes after them.", "structure": {"cell": {"a": 11.419, "b": 4.554, "c": 12.322}, "sites": [["Hg", "4c", 0.1247, 0.25, 0.1047], ["Cd", "4c", 0.045, 0.25, 0.6333], ["Te", "4c", 0.3547, 0.25, 0.0361], ["Te", "4c", 0.5066, 0.25, 0.6458]], "relaxed_in": "r²SCAN+rVV10", "starting_structure": "a calculated one from the Alexandria database"}, "values": {"static_permittivity": 11.0, "electronic_permittivity": 7.66, "ionic_permittivity": 3.38, "refractive_index": 2.77, "principal_refractive_indices": [2.516, 2.748, 3.018], "birefringence": 0.502, "reflectance_below_the_gap": 0.22, "electronic_polarisability_Å3_per_formula_unit": 26.4, "static_permittivity_tensor": [[10.9, 0, 0], [0, 13.5, 0], [0, 0, 8.74]], "electronic_permittivity_tensor": [[7.55, 0, 0], [0, 9.11, 0], [0, 0, 6.33]], "born_charges_e": [{"site": "Hg", "mean": 2.27, "tensor": [[3.02, 0, -0.16], [0, 2.96, 0], [-0.51, 0, 0.82]]}, {"site": "Cd", "mean": 2.06, "tensor": [[1.21, 0, -0.46], [0, 2.17, 0], [0.17, 0, 2.81]]}, {"site": "Te1", "mean": -2.13, "tensor": [[-2.51, 0, 0.37], [0, -2.25, 0], [0.61, 0, -1.62]]}, {"site": "Te2", "mean": -2.2, "tensor": [[-1.71, 0, -0.36], [0, -2.88, 0], [-0.49, 0, -2.01]]}], "infrared_active_frequencies_cm-1": [13, 20, 20, 43, 55, 67, 78, 95, 105, 114, 121, 128, 136, 139, 142, 159, 161], "permittivity_that_each_adds": [0.04, 0.31, 0.08, 0.16, 0.01, 0.16, 0.11, 0.18, 0.0, 0.09, 0.05, 1.05, 0.17, 0.47, 0.11, 0.06, 0.33], "other_optical_frequencies_cm-1": [12, 16, 18, 21, 23, 25, 26, 27, 31, 32, 40, 49, 66, 72, 98, 99, 114, 122, 129, 129, 131, 141, 142, 145, 154, 158, 169, 182], "highest_polar_longitudinal_frequency_cm-1": 176}, "ground_state": {"method": "r²SCAN+rVV10", "program": "dft", "energy_above_hull_meV_per_atom": 126, "magnetic_order": "none"}, "notes_on_the_results": {"notes": ["The least direct gap is only 0.80 eV in r²SCAN+rVV10, whose gaps are usually too narrow, so the electronic permittivity and the figures that grow with it may be too large. In our tests r²SCAN's ε∞ was 7% above measurement in GaAs, but 29% in Cu₂O, whose band edge has d states.", "Of the 3.38 that the ions add to the mean permittivity, 1.05 comes from the vibration at 128 cm⁻¹ (kinetic energy 62% Te and 28% Hg), 0.47 from that at 139 cm⁻¹ (70% Te and 24% Hg) and 0.33 from that at 161 cm⁻¹ (60% Cd and 40% Te). The lowest vibration that adds 0.1 or more is at 20 cm⁻¹ (38% Te, 33% Hg and 29% Cd), and adds 0.31. The polar vibrations' mean frequency, weighted by what each adds and taken over inverse squares, is 51 cm⁻¹. That leaves out those under 20 cm⁻¹, which together add only 0.04.", "The lowest optical vibration's kinetic energy is 58% Hg and 34% Te, and the highest one's 55% Cd and 44% Te.", "The lowest frequency is too near zero to tell whether the crystal would distort, since for such a vibration a real one under 20 cm⁻¹ can't be told from an imaginary one.", "The structure's symmetry forbids piezoelectricity.", "The remaining notes are on the crystal's structure and ground state.", "Another structure of this formula, one from the Materials Project in space group R3m, lies 122 meV per atom below the crystal.", "The ground state's band edges weren't searched for again with spin–orbit coupling, so its gap with that may be too wide."]}, "run_times": {"this_property": ["r²SCAN+rVV10 finite-difference Γ-point phonons with their ground state (16 atoms, 72 k-points): 2.5 min on 16 vCPUs (AMD EPYC).", "r²SCAN DFPT permittivity and Born charges with their ground state (16 atoms, 72 k-points, further k-points of its own for the field's response): 2.0 min on 16 vCPUs (AMD EPYC).", "Together these used 72 vCPU-minutes."]}}